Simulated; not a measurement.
{"formula": "CaInGa2", "space_group": "P4/mmm", "property": "Bader charges", "method": {"name": "r²SCAN, with Bader's analysis of the density", "program": "our DFT code", "known_error": "In our tests on over 100 crystals, our DFT code's and VASP's mean charges of an element differed by 0.01 e in the median, and by about 0.3 e at most, in perchlorates, where our DFT code's match a calculation with all the electrons."}, "notes": ["A Bader charge is not an oxidation state: in a salt it's usually smaller, and in an alloy it also counts how the atoms share the space.", "Our own script averages the atoms' charges, and gives any maximum of the density on a bond between two like atoms of a non-metal or metalloid to those atoms.", "Electrons between the atoms, as in an electride, count as an atom's unless the density has a maximum there."], "values": {"mean_charges_e": {"Ca": 1.28, "In": -0.25, "Ga": -0.52}, "mean_basin_volumes_Å3": {"Ca": 13.5, "In": 25.7, "Ga": 24.0}}, "structure": {"cell": {"a": 4.493, "c": 4.318}, "sites": [["Ca", "1a", 0, 0, 0], ["In", "1c", 0.5, 0.5, 0], ["Ga", "2e", 0, 0.5, 0.5]], "relaxed_in": "r²SCAN", "starting_structure": "a calculated one from the Alexandria database"}, "ground_state": {"method": "r²SCAN", "program": "our DFT code", "energy_above_hull_meV_per_atom": 169, "magnetic_order": "none"}, "run_times": {"this_property": ["Our DFT code, r²SCAN single point with Bader charges (4 atoms, 2,420 k-points): 31 s on 4 vCPUs (Intel Xeon)."]}}